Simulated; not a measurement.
{"material": "amorphous SiO₂/largely crystalline HfO₂ with an oxide layer of Ti", "family": "dipole layers between amorphous silica and largely crystalline hafnia", "design": {"dopant": "Ti", "codopant": null, "share": 50}, "added_cations_1e14_per_cm2": {"Ti": 7.26}, "method": "Learned potentials made this structure. NEP89 quenched the two films, and PET-MAD relaxed them, and then, with every mass set to 25 u, melted the middle of the stack at 5000 K, held it at 3200 K for 4.5 ps, cooled it to 1400 K in 9 ps and then to 100 K, and relaxed it. r²SCAN at 500 eV (PAW, Γ point, dipole correction) then relaxed it for up to 12 steps, towards 0.12 eV/Å. Atoms tagged 0 stayed where the potentials put them, and those tagged 2 moved as one body. The undoped stacks' and crystalline oxides' values were calculated beforehand in the DFT code, with the same PAW files. A threshold shift is the vacuum step of a blank, which is the same stack with a layer of HfO₂, less this stack's.", "check_against_measurements": "This method missed its check: for six elements, differences between mean shifts were 0.32 V off, where 0.25 was allowed and predicting no change gives 0.44. That supports a large change's direction, and not its size. The other quantities are unchecked. Measured with Ti alone, in other stacks: about +0.25 V for 1 nm of its oxide (Maeng et al., Applied Physics Letters 96, 082905, 2010).", "limits": "There is no silicon channel, gate metal or fixed charge, and the layer was put at the interface by hand. The potentials have no explicit long-range electrostatics. PET-MAD's energies favour large dipoles more than r²SCAN's do, so it probably exaggerates differences between layers. The slab's free faces can set its gap. The melt's height is fixed by an assumed volume for each oxide, which the added thickness mostly repeats.", "note": "This is one small glass. Its step scatters from glass to glass by 0.6 to 1.2 V, depending on the layer, so only the mean of many is a prediction. A state's shares are as the DFT code divides it among the atoms, and another division would give other shares.", "zero_of_the_shifts": "The blank only adds HfO₂ to HfO₂, which should shift nothing, yet its vacuum step lies 0.26 ± 0.05 V from that of the stack with no layer, for an unknown cause. So the zero of these shifts is unsure by about that much, and those from the blank were mostly more negative than the measured ones. This layer's mean shift is negative from the blank and positive from the stack with no layer, so the calculation doesn't show which way it moves a threshold.", "threshold_shift_of_all_cells_V": {"mean": -0.029, "standard_error": 0.062, "cells": 127, "mean_from_the_stack_with_no_layer": 0.234}, "r2SCAN": {"vacuum_step_hafnia_less_silica_eV": -1.121, "slab_gap_eV": 3.33, "highest_filled_state_shares": {"Si": 0.0, "O": 0.95, "Hf": 0.05, "Ti": 0.0}, "lowest_empty_state_shares": {"Si": 0.01, "O": 0.19, "Hf": 0.01, "Ti": 0.8}, "threshold_shift_V": -0.48, "largest_force_left_eV_per_angstrom": 0.04, "dopants": {"Ti": {"effective_coordination_number": 4.09, "oxygen_bond_angstrom": 1.848, "share_of_its_oxygens_on_Si": 0.27, "share_of_its_oxygens_on_Hf": 0.6}}, "Si_O_Si_bridges": 44, "oxygens_on_one_Si": 9, "O_O_bonds": 0}, "structure_from_the_learned_potentials": {"cell_angstrom": [10.5, 10.5, 29.0], "elements": "Si Si Si Si O Si O O O O O O O O Si O Si O O O O Si Si O Si O Si Si O Si O Si O O Si O O Si Si O Si O O O Si O Si O O O O O O O O Si O O O Si O O O O O O Si O O O Si O O O O Hf Hf Hf O O Hf O Hf O Hf O O Hf O O Hf Hf O O Hf Hf O O Hf Hf O O O O Hf O O Hf O Hf O O Hf O O O O O O O Hf O O O O Hf Hf O O O O O Hf Hf O O O O O O O O Hf Hf Ti O O O O O Ti Ti O Ti Ti Ti O O Ti O O O O O Ti O O O", "tags": "101101010100101010011001100100000010100100011100110111110010110101011110122222222111122111122121111111221112212121212212111211212211122212122222111111111111111111111111", "positions_angstrom": [[5.955, 1.152, 10.736], [0.029, 0.477, 6.307], [3.517, 4.439, 12.247], [1.33, 1.096, 9.903], [0.359, 4.674, 5.668], [10.006, 3.47, 10.846], [9.82, 3.483, 7.69], [9.828, 8.928, 11.859], [0.684, 6.24, 7.877], [7.337, 1.104, 11.573], [0.181, 1.954, 5.655], [3.672, 9.9, 7.959], [0.176, 7.249, 10.133], [10.15, 7.222, 5.679], [4.77, 3.785, 9.613], [7.643, 7.976, 5.757], [10.383, 5.934, 9.234], [6.54, 6.491, 7.555], [8.519, 3.264, 5.387], [5.652, 0.053, 9.592], [2.397, 10.211, 13.015], [5.299, 6.483, 8.567], [2.772, 0.63, 7.358], [4.954, 4.568, 12.989], [8.614, 10.264, 11.647], [7.267, 3.893, 7.609], [9.726, 9.904, 8.828], [2.553, 6.92, 13.201], [4.418, 3.445, 8.058], [9.18, 8.419, 6.183], [9.658, 9.838, 5.508], [4.358, 3.107, 6.488], [4.987, 6.878, 5.476], [2.139, 1.494, 8.586], [2.594, 4.468, 14.928], [1.559, 10.446, 6.515], [5.686, 2.06, 14.718], [0.732, 6.16, 6.247], [6.57, 6.749, 5.966], [5.171, 7.974, 9.188], [3.713, 6.039, 6.139], [9.44, 8.628, 7.802], [3.912, 6.239, 7.743], [5.76, 2.616, 10.138], [4.495, 9.428, 9.306], [1.168, 7.686, 12.701], [8.556, 4.02, 8.564], [9.779, 0.637, 7.752], [3.599, 3.787, 10.756], [9.835, 0.639, 12.413], [2.232, 6.563, 5.746], [0.23, 2.125, 10.373], [5.447, 5.274, 9.636], [9.312, 6.35, 12.172], [8.566, 3.351, 10.033], [10.364, 7.431, 11.693], [7.074, 5.351, 5.316], [8.817, 5.601, 8.887], [7.992, 1.057, 14.837], [9.993, 3.36, 6.078], [0.375, 4.683, 10.149], [2.489, 1.189, 11.014], [3.708, 4.437, 5.791], [0.665, 10.111, 9.632], [3.584, 1.677, 6.399], [2.612, 3.736, 13.425], [7.146, 3.866, 5.984], [2.904, 5.928, 11.976], [3.584, 9.378, 10.667], [8.606, 10.06, 9.988], [3.334, 0.062, 11.764], [5.812, 2.971, 5.754], [2.616, 2.505, 17.673], [0.67, 6.544, 23.631], [7.673, 6.543, 23.624], [4.172, 10.425, 22.153], [5.922, 2.589, 23.254], [7.672, 10.426, 22.155], [5.922, 4.06, 21.861], [9.424, 6.588, 21.668], [9.421, 2.589, 23.26], [7.258, 3.911, 16.026], [7.62, 9.601, 18.245], [7.579, 2.863, 19.602], [9.42, 0.239, 15.992], [5.923, 6.587, 21.668], [9.423, 4.06, 21.87], [4.052, 4.006, 17.987], [4.201, 0.124, 20.004], [0.691, 2.382, 19.247], [6.501, 0.415, 13.628], [7.673, 5.174, 22.151], [7.668, 3.737, 23.681], [7.664, 5.602, 19.916], [0.672, 5.176, 22.156], [7.624, 4.309, 18.1], [5.699, 9.553, 14.738], [8.716, 8.358, 19.341], [2.346, 6.35, 19.564], [2.452, 1.383, 19.476], [4.134, 2.666, 19.636], [2.55, 5.293, 17.946], [2.419, 1.34, 21.671], [2.421, 9.313, 21.87], [9.27, 1.703, 19.309], [0.778, 0.018, 20.089], [5.85, 2.769, 17.72], [0.67, 10.427, 22.157], [5.924, 1.337, 21.671], [5.712, 6.6, 19.559], [2.418, 6.591, 21.673], [0.883, 7.81, 19.573], [4.172, 5.175, 22.152], [4.147, 5.287, 20.032], [4.174, 6.542, 23.627], [2.363, 6.059, 14.558], [9.421, 9.311, 21.865], [4.173, 3.734, 23.679], [5.74, 0.156, 17.966], [5.923, 9.309, 21.864], [5.858, 1.568, 19.489], [7.971, 1.146, 17.345], [0.327, 1.59, 16.286], [0.671, 1.294, 23.632], [7.631, 0.294, 19.956], [9.534, 6.638, 19.581], [2.422, 2.588, 23.257], [0.612, 5.346, 20.061], [7.67, 8.985, 23.681], [0.669, 8.986, 23.682], [9.766, 10.436, 18.102], [8.881, 6.061, 17.664], [4.279, 9.284, 18.259], [2.421, 7.839, 23.258], [4.173, 8.984, 23.681], [0.672, 3.737, 23.684], [3.965, 8.339, 16.532], [7.672, 1.294, 23.63], [3.888, 7.75, 19.481], [4.171, 1.292, 23.626], [2.422, 4.061, 21.868], [9.421, 1.34, 21.674], [5.922, 7.837, 23.254], [9.421, 7.838, 23.254], [9.144, 5.11, 13.481], [7.451, 4.727, 13.606], [7.601, 9.524, 12.69], [5.781, 5.324, 18.031], [1.305, 4.023, 15.782], [0.337, 8.103, 17.086], [6.783, 2.158, 16.121], [0.804, 3.001, 17.228], [9.635, 6.192, 14.918], [4.8, 8.029, 15.0], [5.866, 4.71, 14.567], [0.742, 9.36, 18.605], [3.717, 7.971, 13.519], [9.881, 3.729, 12.43], [9.443, 7.301, 16.357], [6.152, 8.212, 18.474], [2.364, 10.167, 18.149], [4.877, 0.721, 12.029], [5.759, 6.427, 15.018], [8.35, 8.881, 16.409], [0.542, 9.895, 13.051], [9.448, 3.356, 17.897], [4.03, 4.266, 15.736], [0.017, 9.648, 14.681]]}, "structure_after_r2SCAN": {"cell_angstrom": [10.5, 10.5, 29.0], "elements": "Si Si Si Si O Si O O O O O O O O Si O Si O O O O Si Si O Si O Si Si O Si O Si O O Si O O Si Si O Si O O O Si O Si O O O O O O O O Si O O O Si O O O O O O Si O O O Si O O O O Hf Hf Hf O O Hf O Hf O Hf O O Hf O O Hf Hf O O Hf Hf O O Hf Hf O O O O Hf O O Hf O Hf O O Hf O O O O O O O Hf O O O O Hf Hf O O O O O Hf Hf O O O O O O O O Hf Hf Ti O O O O O Ti Ti O Ti Ti Ti O O Ti O O O O O Ti O O O", "tags": "101101010100101010011001100100000010100100011100110111110010110101011110122222222111122111122121111111221112212121212212111211212211122212122222111111111111111111111111", "positions_angstrom": [[5.91, 1.134, 10.748], [0.029, 0.477, 6.307], [3.332, 4.212, 12.185], [1.309, 1.051, 9.881], [0.359, 4.674, 5.668], [9.983, 3.397, 10.795], [9.82, 3.483, 7.69], [9.751, 8.831, 11.826], [0.684, 6.24, 7.877], [7.278, 1.023, 11.598], [0.181, 1.954, 5.655], [3.672, 9.9, 7.959], [0.159, 7.155, 10.183], [10.15, 7.222, 5.679], [4.749, 3.77, 9.61], [7.643, 7.976, 5.757], [10.393, 5.888, 9.226], [6.54, 6.491, 7.555], [8.519, 3.264, 5.387], [5.625, 0.052, 9.587], [2.343, 10.025, 12.97], [5.299, 6.483, 8.567], [2.772, 0.63, 7.358], [4.754, 4.352, 12.948], [8.542, 10.176, 11.623], [7.267, 3.893, 7.609], [9.726, 9.904, 8.828], [2.304, 6.613, 13.227], [4.418, 3.445, 8.058], [9.18, 8.419, 6.183], [9.658, 9.838, 5.508], [4.358, 3.107, 6.488], [4.987, 6.878, 5.476], [2.139, 1.494, 8.586], [2.378, 4.081, 14.84], [1.559, 10.446, 6.515], [5.502, 1.763, 14.616], [0.732, 6.16, 6.247], [6.57, 6.749, 5.966], [5.19, 7.975, 9.18], [3.713, 6.039, 6.139], [9.44, 8.628, 7.802], [3.912, 6.239, 7.743], [5.737, 2.613, 10.18], [4.489, 9.413, 9.293], [0.953, 7.455, 12.784], [8.556, 4.02, 8.564], [9.779, 0.637, 7.752], [3.503, 3.686, 10.656], [9.747, 0.515, 12.448], [2.232, 6.563, 5.746], [0.158, 2.026, 10.337], [5.414, 5.267, 9.644], [9.058, 6.255, 12.086], [8.53, 3.325, 10.016], [10.197, 7.299, 11.71], [7.074, 5.351, 5.316], [8.817, 5.601, 8.887], [7.79, 0.708, 14.789], [9.993, 3.36, 6.078], [0.365, 4.591, 10.093], [2.414, 1.131, 11.04], [3.708, 4.437, 5.791], [0.676, 10.058, 9.604], [3.584, 1.677, 6.399], [2.448, 3.41, 13.312], [7.146, 3.866, 5.984], [2.63, 5.666, 11.964], [3.542, 9.332, 10.62], [8.595, 10.06, 9.965], [3.259, -0.026, 11.74], [5.812, 2.971, 5.754], [2.363, 1.979, 17.562], [0.375, 6.022, 23.531], [7.378, 6.022, 23.524], [3.878, 9.903, 22.053], [5.627, 2.067, 23.154], [7.377, 9.905, 22.055], [5.627, 3.538, 21.761], [9.13, 6.066, 21.568], [9.126, 2.067, 23.16], [7.025, 3.541, 15.971], [7.365, 9.141, 18.152], [7.295, 2.381, 19.545], [9.19, -0.166, 15.935], [5.628, 6.066, 21.568], [9.128, 3.538, 21.77], [3.789, 3.506, 17.89], [3.916, -0.392, 19.912], [0.447, 1.916, 19.177], [6.332, 0.117, 13.546], [7.378, 4.653, 22.051], [7.373, 3.215, 23.581], [7.38, 5.128, 19.822], [0.378, 4.655, 22.056], [7.375, 3.853, 18.059], [5.553, 9.211, 14.606], [8.534, 7.905, 19.19], [2.057, 5.81, 19.471], [2.175, 0.876, 19.368], [3.864, 2.154, 19.528], [2.186, 4.679, 17.884], [2.124, 0.818, 21.571], [2.126, 8.791, 21.77], [9.011, 1.243, 19.224], [0.501, -0.488, 19.989], [5.602, 2.298, 17.629], [0.375, 9.905, 22.056], [5.629, 0.815, 21.571], [5.412, 6.102, 19.462], [2.124, 6.069, 21.573], [0.625, 7.285, 19.435], [3.877, 4.654, 22.052], [3.856, 4.766, 19.926], [3.879, 6.02, 23.526], [2.108, 5.683, 14.536], [9.126, 8.789, 21.765], [3.878, 3.212, 23.579], [5.479, -0.324, 17.888], [5.628, 8.787, 21.764], [5.599, 1.08, 19.402], [7.71, 0.708, 17.286], [0.026, 1.234, 16.254], [0.377, 0.772, 23.531], [7.364, -0.198, 19.863], [9.264, 6.159, 19.498], [2.127, 2.067, 23.156], [0.311, 4.84, 19.966], [7.376, 8.464, 23.581], [0.374, 8.465, 23.582], [9.512, 9.991, 18.008], [8.631, 5.598, 17.584], [4.023, 8.805, 18.186], [2.126, 7.317, 23.158], [3.878, 8.462, 23.58], [0.377, 3.215, 23.584], [3.789, 7.952, 16.407], [7.377, 0.772, 23.53], [3.59, 7.204, 19.307], [3.876, 0.77, 23.525], [2.127, 3.54, 21.767], [9.127, 0.818, 21.574], [5.628, 7.316, 23.154], [9.126, 7.316, 23.154], [8.917, 4.921, 13.334], [7.27, 4.36, 13.513], [7.47, 9.334, 12.524], [5.498, 4.845, 17.94], [1.097, 3.564, 15.662], [0.069, 7.68, 16.949], [6.569, 1.785, 16.042], [0.59, 2.622, 17.172], [9.42, 5.869, 14.817], [4.671, 7.673, 14.91], [5.7, 4.356, 14.512], [0.468, 8.864, 18.513], [3.512, 7.62, 13.51], [9.859, 3.638, 12.38], [9.148, 6.884, 16.3], [5.905, 7.752, 18.46], [2.09, 9.661, 18.052], [4.796, 0.649, 11.997], [5.63, 6.068, 14.995], [8.084, 8.465, 16.291], [0.463, 9.759, 13.044], [9.19, 2.927, 17.881], [3.804, 3.874, 15.659], [-0.093, 9.389, 14.638]]}, "run_times": ["melt and quench of 2 cells with the learned potential PET-MAD, 64 runs (168 atoms): 2,288 to 5,323 s each on 4 vCPUs (AMD EPYC, Intel Xeon).", "r²SCAN relaxation, 128 runs (168 atoms): 71 to 881 s each on 16 vCPUs (AMD EPYC, Intel Xeon).", "HSE06 single point, 4 runs (168 atoms): 429 to 846 s each on 16 vCPUs (AMD EPYC, Intel Xeon)."]}